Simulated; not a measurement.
{"formula": "MgAgAu6", "space_group": "P-6m2", "property": "relaxed structure and formation energy", "method": {"name": "r²SCAN", "program": "dft", "known_error": "On alloys and other crystals with few anions or none in our tests, it missed measured formation enthalpies by 0.05 eV per atom and volumes by 1.5% on average. Its competing phases and elements may have used any of our builds. Put on one zero, their energies agreed within 0.13 meV per atom in nine of ten, but about one magnetic run in fifty ended in another state."}, "notes": ["A learned potential took the relaxation's first steps, and DFT finished it. No distortion of lower symmetry was looked for, except any that an order of spins or orbitals brings, so the crystal may be unstable against one.", "The values with spin–orbit coupling rest on a further run, with no atom moved. All the others leave it out.", "The hull is built from a list of measured and predicted phases of these elements, in the same method. Most of those were relaxed by a learned potential and then loosely by DFT, which in a few left the potential's cell as it was.", "In our tests the cohesive energies of 22 transition metals missed by 0.4 eV per atom on average, and a compound carries its elements' errors in proportion.", "The states at the Fermi level are averaged over about 0.1 eV.", "A label such as Au1 counts that element's sites, in the structure's order.", "The formation energy is relative to hcp Mg, fcc Ag and fcc Au.", "Our list of phases has no other structure of this formula, so none was compared."], "values": {"formation_energy_eV_per_atom": -0.222, "energy_above_hull_meV_per_atom": 12, "cohesive_energy_eV_per_atom": 3.36, "band_gap_eV": 0.0, "states_at_fermi_level_per_eV_per_atom": 0.32, "unenhanced_sommerfeld_coefficient_mJ_per_K2_per_mol_of_atoms": 0.75, "density_g_per_cm3": 15.68, "volume_Å3_per_atom": 17.4, "magnetic_order": "none", "formation_energy_with_spin_orbit_eV_per_atom": -0.225, "band_gap_with_spin_orbit_eV": 0.0, "states_at_fermi_level_with_spin_orbit_per_eV_per_atom": 0.32, "dimensions_of_bonding": 3, "is_polar": false, "nearest_neighbours_Å": {"Au–Au": 2.86, "Ag–Au": 2.89, "Mg–Au": 2.89}, "neighbours": {"Mg": "12 Au (6 at 2.89 and 6 at 2.92 Å) [anticuboctahedron]", "Ag": "12 Au (6 at 2.89 and 6 at 2.93 Å) [anticuboctahedron]", "Au1": "8 Au (2 at 2.88, 2 at 2.90 and 4 at 2.93 Å), 2 Mg at 2.89 Å and 2 Ag at 2.93 Å [anticuboctahedron]", "Au2": "8 Au (2 at 2.86, 2 at 2.92 and 4 at 2.93 Å), 2 Ag at 2.89 Å and 2 Mg at 2.92 Å [anticuboctahedron]"}, "lowest_mixture_of_other_formulas": [{"formula": "Mg3Au10", "space_group": "P6_3/m", "share_of_atoms": 0.542, "formation_energy_eV_per_atom": -0.382, "structure_is_by_analogy": true}, {"formula": "AgAu3", "space_group": "Pm-3m", "share_of_atoms": 0.389, "formation_energy_eV_per_atom": -0.06, "structure_is_from": "the Materials Project"}, {"formula": "Ag2Au3", "space_group": "P4/m", "share_of_atoms": 0.069, "formation_energy_eV_per_atom": -0.071, "structure_is_from": "OQMD"}], "energy_above_that_mixture_meV_per_atom": 12}, "structure": {"cell": {"a": 5.78, "c": 4.811}, "sites": [["Mg", "1a", 0, 0, 0], ["Ag", "1d", "1/3", "2/3", 0.5], ["Au", "3j", 0.4997, 0.5003, 0], ["Au", "3k", 0.8349, 0.1651, 0.5]], "relaxed_in": "r²SCAN", "before_relaxation": {"source": "a calculated one from the Alexandria database", "space_group": "P-6m2", "cell": {"a": 5.872, "c": 4.808}, "sites": [["Mg", "1a", 0, 0, 0], ["Ag", "1d", "1/3", "2/3", 0.5], ["Au", "3j", 0.4994, 0.5006, 0], ["Au", "3k", 0.8353, 0.1647, 0.5]]}}, "notes_on_the_results": {"notes": ["The relaxed crystal is itself among the listed phases, one from Alexandria.", "No lower state came from starting with parallel spins."]}, "run_times": {"relaxation_and_ground_state": ["The learned potential PET-MAD, first guess at the structure, which DFT may not use (8 atoms): 16 s on 4 vCPUs (AMD EPYC).", "r²SCAN single point, 5 runs (8 atoms): from 9 s (288 k-points, light settings) to 19 s (891 k-points) on 4 vCPUs (AMD EPYC), summing to 69 s.", "r²SCAN relaxation (8 atoms, 392 k-points, 5 steps): 20 s on 4 vCPUs (AMD EPYC).", "r²SCAN relaxation (8 atoms, 891 k-points, 5 steps): 12 s on 16 vCPUs (AMD EPYC).", "r²SCAN single point with band energies (8 atoms, 392 k-points, bands at 152 k-points): 44 s on 4 vCPUs (AMD EPYC).", "r²SCAN single point with density of states (8 atoms, 150 k-points, 1,200-point k-mesh for the density of states): 18 s on 4 vCPUs (AMD EPYC).", "r²SCAN+SOC single point with density of states (8 atoms, 150 k-points, 1,200-point k-mesh for the density of states): 26 s on 16 vCPUs (AMD EPYC).", "Together these used 21 vCPU-minutes."]}}